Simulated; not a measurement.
{"material": "amorphous SiO₂/largely crystalline HfO₂ with an oxide layer of 50% Dy and 50% Ti", "family": "dipole layers between amorphous silica and largely crystalline hafnia", "design": {"dopant": "Dy", "codopant": "Ti", "share": 50}, "added_cations_1e14_per_cm2": {"Dy": 3.63, "Ti": 3.63}, "method": "Learned potentials made this structure. NEP89 quenched the two films, and PET-MAD relaxed them, and then, with every mass set to 25 u, melted the middle of the stack at 5000 K, held it at 3200 K for 4.5 ps, cooled it to 1400 K in 9 ps and then to 100 K, and relaxed it. r²SCAN in our DFT code at 500 eV (PAW, Γ point, dipole correction) then relaxed it for up to 12 steps, towards 0.12 eV/Å. Atoms tagged 0 stayed where the potentials put them, and those tagged 2 moved as one body. The undoped stacks' and crystalline oxides' values were calculated beforehand in our DFT code, with the same PAW files. A threshold shift is the vacuum step of a blank, which is the same stack with a layer of HfO₂, less this stack's. The learned potential is poor for open 4f shells, so it melted Y in place of Dy, and only the DFT relaxation tells the two apart. There Dy is trivalent, with its 4f electrons held in the core, so their levels are left out of the gap.", "check_against_measurements": "This method missed its check: for six elements, differences between mean shifts were 0.32 V off, where 0.25 was allowed and predicting no change gives 0.44. That supports a large change's direction, and not its size. The other quantities are unchecked. Measured with Dy alone, in other stacks: about −0.25 V from a 1 nm cap, of which an unknown share reached the interface (Van Elshocht et al., Journal of Vacuum Science and Technology B 27, 209, 2009). Measured with Ti alone, in other stacks: about +0.25 V for 1 nm of its oxide (Maeng et al., Applied Physics Letters 96, 082905, 2010).", "limits": "There is no silicon channel, gate metal or fixed charge, and the layer was put at the interface by hand. The potentials have no explicit long-range electrostatics. PET-MAD's energies favour large dipoles more than r²SCAN's do, so it probably exaggerates differences between layers. The slab's free faces can set its gap. The melt's height is fixed by an assumed volume for each oxide, which the added thickness mostly repeats.", "note": "This is one small glass. Its step scatters from glass to glass by 0.6 to 1.2 V, depending on the layer, so only the mean of many is a prediction. A state's shares are as our DFT code divides it among the atoms, and another division would give other shares.", "caution": "Some of these results are doubtful; see the notes after them.", "zero_of_the_shifts": "The blank only adds HfO₂ to HfO₂, which should shift nothing, yet its vacuum step lies 0.26 ± 0.05 V from that of the stack with no layer, for an unknown cause. So the zero of these shifts is unsure by about that much, and those from the blank were mostly more negative than the measured ones. This layer's mean shift is negative from the blank and positive from the stack with no layer, so the calculation doesn't show which way it moves a threshold.", "threshold_shift_of_all_cells_V": {"mean": -0.219, "standard_error": 0.068, "cells": 127, "mean_from_the_stack_with_no_layer": 0.053}, "r2SCAN": {"vacuum_step_hafnia_less_silica_eV": -1.144, "slab_gap_eV": 3.366, "highest_filled_state_shares": {"O": 0.95, "Si": 0.03, "Hf": 0.0, "Ti": 0.01, "Dy": 0.02}, "lowest_empty_state_shares": {"O": 0.2, "Si": 0.0, "Hf": 0.02, "Ti": 0.77, "Dy": 0.01}, "threshold_shift_V": 0.128, "largest_force_left_eV_per_angstrom": 0.195, "dopants": {"Dy": {"effective_coordination_number": 5.27, "oxygen_bond_angstrom": 2.26, "share_of_its_oxygens_on_Si": 0.55, "share_of_its_oxygens_on_Hf": 0.35}, "Ti": {"effective_coordination_number": 4.75, "oxygen_bond_angstrom": 1.9, "share_of_its_oxygens_on_Si": 0.22, "share_of_its_oxygens_on_Hf": 0.61}}, "Si_O_Si_bridges": 44, "oxygens_on_one_Si": 9, "O_O_bonds": 0}, "structure_from_the_learned_potentials": {"cell_angstrom": [10.5, 10.5, 29.0], "elements": "O Si O O O Si Si Si Si O O Si O O O O Si O O O O O O Si O Si O O O O O Si O O O O Si O O Si O O Si O Si Si O O O Si Si Si Si O Si Si O Si O O O Si Si O O O O O O O O O O Hf O O O Hf Hf Hf O O O Hf O O O O Hf Hf Hf Hf O Hf Hf O O O O O Hf Hf O O O Hf Hf Hf O O O O O O O Hf O O O O O O O Hf O O Hf Hf Hf O O Hf O O O O Hf O O O O O O Hf O Ti Ti O Dy Dy O O O O O Ti O O O O O Dy Dy O Ti O", "tags": "1001110111111100000110001101011101111010101110000101000111010000011100012222111221212111111121221122212122212222111211122112121221112211221122121111111111111111111111", "positions_angstrom": [[4.585, 9.551, 11.99], [4.524, 10.298, 5.901], [1.972, 4.996, 6.447], [3.232, 10.398, 9.934], [1.63, 4.974, 10.455], [3.757, 3.062, 12.425], [3.104, 3.962, 7.017], [10.458, 7.918, 12.489], [5.917, 9.216, 11.104], [0.512, 8.025, 10.836], [9.319, 7.43, 13.627], [2.048, 9.567, 13.842], [4.012, 1.571, 11.821], [7.639, 3.154, 10.637], [4.598, 0.019, 7.539], [3.506, 0.895, 5.238], [0.924, 6.164, 6.912], [7.426, 4.479, 6.294], [9.435, 8.549, 8.611], [2.043, 4.882, 15.801], [9.015, 0.527, 15.722], [1.912, 10.171, 6.842], [0.801, 6.593, 8.481], [9.848, 1.529, 6.245], [1.224, 8.267, 13.466], [8.204, 7.768, 14.716], [3.828, 8.836, 5.677], [9.581, 9.386, 12.206], [4.62, 3.964, 6.35], [10.31, 2.47, 14.773], [4.168, 6.287, 10.364], [10.316, 7.424, 9.496], [3.237, 8.404, 8.195], [8.956, 1.426, 12.181], [7.225, 9.068, 14.326], [2.255, 3.334, 12.948], [3.428, 0.143, 11.533], [7.57, 10.186, 7.494], [9.952, 3.882, 11.725], [2.565, 8.672, 6.721], [2.133, 10.422, 12.457], [9.697, 3.078, 6.652], [8.574, 2.991, 11.953], [6.221, 7.721, 11.588], [5.539, 6.233, 11.288], [2.15, 1.126, 6.121], [9.974, 0.565, 7.558], [9.91, 5.659, 6.528], [6.497, 2.114, 6.881], [3.227, 4.947, 10.063], [7.138, 0.727, 6.311], [8.704, 10.483, 11.461], [8.919, 4.444, 7.0], [8.658, 4.427, 8.618], [4.135, 9.626, 8.824], [7.315, 4.35, 9.569], [5.526, 9.204, 9.542], [0.186, 5.253, 11.152], [6.092, 4.233, 8.496], [3.523, 9.28, 14.453], [2.488, 2.455, 7.017], [8.942, 10.105, 8.376], [6.124, 3.7, 6.953], [1.508, 7.546, 6.238], [8.492, 1.073, 5.466], [6.787, 5.536, 10.524], [8.919, 0.217, 9.866], [9.616, 6.112, 10.249], [3.309, 4.565, 8.482], [6.03, 0.002, 5.365], [0.724, 1.404, 5.388], [3.98, 3.902, 11.027], [3.543, 2.858, 21.944], [5.293, 3.975, 22.226], [0.047, 5.385, 21.744], [5.287, 5.346, 23.694], [1.806, 6.814, 19.943], [7.081, 0.508, 19.619], [6.988, 5.831, 19.662], [7.046, 1.392, 23.335], [7.044, 0.135, 21.753], [7.055, 4.473, 18.245], [1.792, 0.096, 23.707], [5.36, 3.131, 18.351], [7.041, 8.109, 21.936], [5.3, 9.515, 19.797], [1.796, 9.516, 20.11], [8.835, 9.516, 20.05], [1.715, 8.243, 18.517], [3.645, 0.461, 19.595], [0.019, 5.63, 19.63], [1.63, 3.034, 18.196], [3.532, 5.386, 21.744], [8.68, 3.128, 18.346], [8.797, 3.974, 22.228], [8.79, 5.348, 23.695], [1.716, 4.246, 20.099], [5.216, 4.288, 20.071], [8.799, 0.096, 23.705], [5.294, 0.096, 23.708], [5.291, 9.226, 22.235], [3.467, 5.622, 19.713], [3.54, 0.134, 21.752], [1.813, 1.529, 19.542], [0.046, 2.859, 21.946], [3.537, 6.637, 23.329], [1.794, 3.976, 22.232], [0.003, 0.407, 19.595], [0.045, 0.136, 21.747], [0.04, 8.11, 21.939], [5.297, 2.539, 23.755], [1.786, 7.789, 23.759], [0.112, 7.057, 18.07], [5.138, 6.811, 19.783], [5.315, 1.564, 20.022], [3.545, 1.389, 23.335], [8.833, 4.279, 20.087], [3.444, 6.914, 17.848], [3.291, 9.569, 17.955], [1.796, 2.538, 23.762], [5.292, 7.786, 23.757], [3.345, 4.252, 18.211], [8.217, 3.314, 16.192], [7.039, 6.639, 23.324], [0.004, 4.256, 18.103], [7.036, 5.385, 21.74], [5.166, 8.235, 18.192], [8.792, 9.227, 22.232], [0.046, 1.387, 23.336], [8.833, 1.6, 19.825], [5.475, 9.265, 16.379], [8.864, 8.262, 18.272], [7.048, 2.86, 21.941], [8.787, 7.788, 23.756], [6.984, 1.942, 18.147], [4.062, 1.58, 17.9], [1.79, 9.227, 22.232], [3.539, 8.109, 21.945], [8.797, 6.804, 19.786], [0.145, 9.575, 18.086], [1.79, 5.347, 23.706], [8.795, 2.539, 23.762], [7.491, 9.903, 17.92], [0.04, 6.64, 23.329], [7.1, 10.183, 11.534], [7.254, 10.076, 15.994], [3.615, 5.32, 16.482], [4.813, 3.242, 13.594], [3.673, 0.361, 16.121], [6.074, 4.624, 14.555], [10.332, 1.751, 17.802], [7.911, 3.373, 13.408], [1.421, 10.393, 15.113], [7.134, 6.573, 14.768], [6.634, 1.135, 15.301], [8.272, 2.137, 14.94], [4.493, 6.334, 15.322], [8.685, 8.305, 16.182], [0.45, 6.094, 12.517], [1.972, 1.988, 16.464], [5.243, 5.875, 12.817], [5.272, 7.892, 14.055], [0.888, 4.329, 14.07], [5.014, 4.003, 16.447], [0.326, 1.193, 15.944], [6.959, 7.329, 18.153]]}, "structure_after_r2SCAN": {"cell_angstrom": [10.5, 10.5, 29.0], "elements": "O Si O O O Si Si Si Si O O Si O O O O Si O O O O O O Si O Si O O O O O Si O O O O Si O O Si O O Si O Si Si O O O Si Si Si Si O Si Si O Si O O O Si Si O O O O O O O O O O Hf O O O Hf Hf Hf O O O Hf O O O O Hf Hf Hf Hf O Hf Hf O O O O O Hf Hf O O O Hf Hf Hf O O O O O O O Hf O O O O O O O Hf O O Hf Hf Hf O O Hf O O O O Hf O O O O O O Hf O Ti Ti O Dy Dy O O O O O Ti O O O O O Dy Dy O Ti O", "tags": "1001110111111100000110001101011101111010101110000101000111010000011100012222111221212111111121221122212122212222111211122112121221112211221122121111111111111111111111", "positions_angstrom": [[4.528, 9.625, 11.947], [4.524, 10.298, 5.901], [1.972, 4.996, 6.447], [3.259, 10.496, 9.878], [1.652, 5.055, 10.47], [3.638, 3.13, 12.479], [3.104, 3.962, 7.017], [10.276, 7.916, 12.475], [5.876, 9.281, 11.083], [0.416, 8.04, 10.86], [9.013, 7.364, 13.464], [1.804, 9.625, 13.712], [3.673, 1.561, 12.038], [7.581, 3.186, 10.583], [4.598, 0.019, 7.539], [3.506, 0.895, 5.238], [0.924, 6.164, 6.912], [7.426, 4.479, 6.294], [9.435, 8.549, 8.611], [1.805, 4.892, 15.967], [8.836, 0.789, 15.679], [1.912, 10.171, 6.842], [0.801, 6.593, 8.481], [9.848, 1.529, 6.245], [0.923, 8.302, 13.586], [7.951, 7.933, 14.531], [3.828, 8.836, 5.677], [9.448, 9.414, 12.2], [4.62, 3.964, 6.35], [10.2, 2.626, 14.69], [4.198, 6.267, 10.319], [10.302, 7.428, 9.488], [3.237, 8.404, 8.195], [8.902, 1.478, 12.151], [7.076, 9.253, 14.006], [2.177, 3.565, 12.997], [3.292, 0.142, 11.494], [7.57, 10.186, 7.494], [9.973, 3.865, 11.596], [2.565, 8.672, 6.721], [1.912, 10.203, 12.187], [9.697, 3.078, 6.652], [8.576, 3.04, 11.845], [6.167, 7.794, 11.595], [5.586, 6.284, 11.209], [2.15, 1.126, 6.121], [9.974, 0.565, 7.558], [9.91, 5.659, 6.528], [6.497, 2.114, 6.881], [3.237, 4.94, 10.062], [7.138, 0.727, 6.311], [8.638, 10.536, 11.431], [8.919, 4.444, 7.0], [8.658, 4.427, 8.618], [4.135, 9.626, 8.824], [7.313, 4.398, 9.535], [5.505, 9.168, 9.527], [0.184, 5.272, 11.121], [6.092, 4.233, 8.496], [3.29, 9.442, 14.3], [2.488, 2.455, 7.017], [8.942, 10.105, 8.376], [6.124, 3.7, 6.953], [1.508, 7.546, 6.238], [8.492, 1.073, 5.466], [6.854, 5.664, 10.416], [8.928, 0.239, 9.851], [9.607, 6.106, 10.208], [3.309, 4.565, 8.482], [6.03, 0.002, 5.365], [0.724, 1.404, 5.388], [3.922, 3.838, 11.02], [3.408, 3.46, 21.594], [5.158, 4.576, 21.876], [-0.088, 5.987, 21.394], [5.152, 5.947, 23.344], [1.725, 7.382, 19.538], [6.937, 1.032, 19.284], [6.867, 6.316, 19.324], [6.911, 1.994, 22.985], [6.909, 0.737, 21.403], [6.928, 4.935, 17.922], [1.657, 0.697, 23.357], [5.261, 3.617, 18.067], [6.906, 8.711, 21.586], [5.176, 10.084, 19.556], [1.62, 10.08, 19.735], [8.738, 10.093, 19.637], [1.62, 8.826, 18.152], [3.532, 1.03, 19.206], [-0.103, 6.215, 19.285], [1.451, 3.673, 17.756], [3.397, 5.987, 21.394], [8.548, 3.646, 18.073], [8.662, 4.575, 21.878], [8.655, 5.95, 23.346], [1.527, 4.836, 19.705], [5.147, 4.875, 19.756], [8.664, 0.698, 23.355], [5.159, 0.698, 23.358], [5.156, 9.828, 21.886], [3.375, 6.149, 19.35], [3.406, 0.736, 21.402], [1.76, 2.104, 19.143], [-0.089, 3.46, 21.596], [3.402, 7.238, 22.979], [1.659, 4.578, 21.882], [-0.073, 1.016, 19.249], [-0.09, 0.738, 21.398], [-0.095, 8.712, 21.589], [5.162, 3.14, 23.405], [1.651, 8.391, 23.409], [-0.029, 7.687, 17.759], [5.024, 7.382, 19.448], [5.167, 2.16, 19.706], [3.41, 1.991, 22.985], [8.684, 4.861, 19.766], [3.413, 7.32, 17.463], [3.252, 10.03, 17.628], [1.661, 3.14, 23.412], [5.157, 8.388, 23.407], [3.304, 4.599, 18.022], [8.036, 3.711, 15.877], [6.904, 7.241, 22.974], [-0.224, 4.864, 17.748], [6.901, 5.986, 21.39], [5.177, 8.801, 17.924], [8.657, 9.828, 21.882], [-0.089, 1.989, 22.986], [8.695, 2.145, 19.547], [5.312, 9.483, 15.921], [8.693, 8.761, 17.979], [6.913, 3.461, 21.591], [8.652, 8.39, 23.406], [6.897, 2.408, 17.822], [4.176, 1.939, 17.456], [1.655, 9.828, 21.882], [3.404, 8.711, 21.595], [8.669, 7.37, 19.488], [0.104, 10.264, 17.601], [1.655, 5.948, 23.356], [8.66, 3.141, 23.412], [7.036, 10.225, 17.638], [-0.095, 7.242, 22.979], [7.023, 10.307, 11.434], [7.063, 10.322, 15.624], [3.458, 5.731, 16.203], [4.714, 3.249, 13.642], [3.574, 0.778, 15.721], [6.134, 4.7, 14.366], [10.191, 2.345, 17.567], [7.893, 3.554, 13.232], [1.232, 10.662, 14.828], [6.79, 6.84, 14.778], [6.54, 1.399, 14.944], [8.236, 2.375, 14.797], [3.765, 6.56, 14.727], [8.503, 8.646, 15.896], [0.332, 6.118, 12.509], [1.844, 2.146, 16.321], [5.316, 5.812, 12.691], [5.035, 8.098, 13.91], [0.759, 4.488, 14.104], [4.941, 4.602, 16.208], [0.212, 1.307, 15.915], [6.877, 7.725, 17.816]]}, "notes_on_the_results": {"known_limit": "Where our DFT code holds a lanthanide's 4f shell in the core, it uses pslibrary's PAW files with an added f projector. That projector was set by agreement with VASP, so a repeat in VASP isn't wholly independent. "}, "run_times": ["melt and quench of 2 cells with the learned potential PET-MAD, 64 runs (166 atoms): 2,446 to 5,198 s each on 4 vCPUs (AMD EPYC, Intel Xeon).", "r²SCAN relaxation in our DFT code, 127 runs (166 atoms): 114 to 1,018 s each on 16 vCPUs (AMD EPYC, Intel Xeon).", "HSE06 single point in our DFT code, 4 runs (166 atoms): 541 to 1,932 s each on 16 vCPUs (AMD EPYC, Intel Xeon)."]}